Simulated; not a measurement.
{"formula": "AgScF4", "space_group": "P2_1/c", "property": "spin–orbit splittings at the band edges", "method": {"name": "r²SCAN with spin–orbit coupling", "program": "dft", "known_error": "In our tests on 11 semiconductors with no atom heavier than tellurium, r²SCAN's split-off energies were typically 5% under the measured ones (in Carrier and Wei, arXiv:cond-mat/0403409), while its gaps are usually too narrow, and its spin splittings have had only one test against measurement (Sakano et al., arXiv:1205.3005)."}, "notes": ["The bands, and so the gap, were made self-consistent with spin–orbit coupling, with no atom moved.", "The crystal has an inversion, which with time reversal keeps every level twofold, so no band's spins are split.", "Coordinates of k are in the reciprocal axes of the conventional cell.", "The remaining notes are on the crystal's structure and ground state.", "r²SCAN puts Cu's and Ag's filled d levels too high, so such a compound's gap is typically 1 to 2 eV too narrow, and can close."], "structure": {"cell": {"a": 5.923, "b": 5.212, "c": 5.621, "beta": 99.41}, "sites": [["Ag", "2a", 0, 0, 0], ["Sc", "2d", 0.5, 0, 0.5], ["F", "4e", 0.1905, 0.1426, 0.3977], ["F", "4e", 0.3978, 0.6931, 0.2809]], "relaxed_in": "r²SCAN", "starting_structure": "a calculated one from the Open Quantum Materials Database"}, "values": {"r²SCAN_gap_without_the_coupling_eV": 2.74, "r²SCAN_gap_with_the_coupling_eV": 2.69, "valence_top_at": "zone-boundary point k = (0.5, 0, 0)", "conduction_bottom_at": "Γ", "valence_spin_splitting_meV": 0, "valence_spin_splitting_coefficient_α_eV_Å": 0, "conduction_spin_splitting_meV": 0, "conduction_spin_splitting_coefficient_α_eV_Å": 0}, "ground_state": {"method": "r²SCAN", "program": "dft", "energy_above_hull_meV_per_atom": 25, "magnetic_order": "none"}, "notes_on_the_results": {"notes": ["Without the coupling, neither edge is a threefold level that lies clear of the other bands, so no split-off energy is given."]}, "run_times": {"this_property": ["r²SCAN+SOC single point with band energies (12 atoms, 54 k-points, with a search for the band edges over many further k-points): 10 s on 16 vCPUs (AMD EPYC)."]}}